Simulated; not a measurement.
{"formula": "SrY2O4", "space_group": "Pnma", "property": "point defect", "of": {"defect": "Y vacancy", "site": ["Y", "4c", 0.0769, 0.25, 0.3879]}, "method": {"name": "r²SCAN supercell at one k-point, searched from several starting structures in PBEsol, corrected for its size, and set against HSE06's band edges, with the energies of the states that are stable or nearly so from a larger supercell of 168 atoms", "program": "VASP 6.6.1, with our DFT code for the band edges and the permittivity, and pydefect 0.10.1 for the correction", "known_error": "This sort of defect wasn't checked systematically, but donors' levels deeper than 0.1 eV were 0.4 eV from measured ones on average, and anion vacancies' 0.6 eV, and localised holes were up to 0.8 eV too deep; formation energies were 0.5 eV off for Schottky and Frenkel pairs, nearly all in halides, and a like calculation of neutral oxygen vacancies was 0.8 eV off; those tests had no larger supercell."}, "notes": ["Only the nearest neighbours are listed, so longer bonds may be left out. An element's sites are numbered in the order in which the structure lists them. HSE06 often makes so wide a gap too narrow, by a few tenths of an eV or, in the widest, by over 2 eV, so levels may lie further from one edge or both than is given, and one just inside the true gap may be missed. The edges' error also passes into the formation energies of charged states, and of those with a shallow or localised carrier.", "The remaining notes are on the crystal's structure and ground state.", "The gap in r²SCAN is typically 20 to 30% too narrow, by our tests."], "caution": "Some of these results are doubtful; see the notes after them.", "structure": {"cell": {"a": 10.072, "b": 3.409, "c": 11.92}, "sites": [["Sr", "4c", 0.2472, 0.25, 0.1496], ["Y", "4c", 0.0769, 0.25, 0.3879], ["Y", "4c", 0.0771, 0.25, 0.8895], ["O", "4c", 0.075, 0.25, 0.5773], ["O", "4c", 0.2886, 0.25, 0.8249], ["O", "4c", 0.3742, 0.25, 0.5199], ["O", "4c", 0.4853, 0.25, 0.2839]], "relaxed_in": "r²SCAN", "starting_structure": "a measured one from the Crystallography Open Database"}, "values": {"host_band_gap_eV": 5.31, "stable_charges": [1, -2, -3], "further_charges_may_be_stable": true, "transition_levels": [{"charges": "+1/-2", "above_valence_band_eV": 0.86, "below_conduction_band_eV": 4.45}, {"charges": "-2/-3", "above_valence_band_eV": 1.9, "below_conduction_band_eV": 3.41, "kind": "hole localised at the defect"}], "formation_energy_with_fermi_level_at_valence_band_top_eV": {"+1": 4.23, "-1": 6.25, "-2": 6.8, "-3": 8.7}, "formation_energy_with_fermi_level_in_mid_gap_eV": 0.74, "growth_for_these_energies": {"favours_the_defect": "most", "chemical_potentials_from_elements_at_0_K_eV": {"Y": -8.07}, "in_equilibrium_with": ["O₂ gas at 1000 K and 1 bar", "solid SrO from the Materials Project"]}, "opposite_growth": {"chemical_potentials_from_elements_at_0_K_eV": {"Y": -0.64}, "in_equilibrium_with": ["elemental Sr", "solid Y₂O₃ from the Materials Project"], "adds_to_formation_energy_eV": 7.43}, "unpaired_electrons": {"+1": 0, "-2": 1, "-3": 0}, "capture_of_a_carrier": {"charge_before": -2, "captures": "electron", "zero_phonon_line_eV": 3.41, "relaxation_energy_eV": 1.1, "mean_phonon_energy_meV": 47, "huang_rhys_factor": 23.4, "classical_barrier_to_nonradiative_capture_eV": 1.22, "emission_peak_if_radiative_eV": 2.31, "emission_width_at_300_K_eV": 0.63}}, "ground_state": {"method": "r²SCAN", "program": "our DFT code", "energy_above_hull_meV_per_atom": 0, "magnetic_order": "none"}, "notes_on_the_results": {"notes": ["Charges from +1 to −3 were calculated, in a supercell of 84 atoms whose images lie 10.1 Å apart. There, at one mean-value k-point, away from Γ, VASP relaxed 95 defect structures with PBEsol, and then, with r²SCAN, the best at each charge that the defect held. A relaxation stops, often at its first step in the second functional, once it is predicted to gain under 4 meV more in the first or 8 meV in the second, and that gain is counted. One that runs out of steps may have up to 50 meV left. The size correction (after Kumagai and Oba) uses a static permittivity of 17 to 22 by axis. Each of two sites of Y had its own search through the charges. The numbers here are for the site Y1, on which the defect costs least in r²SCAN, to within 0.1 eV, in mid-gap.", "Aligned by the mean electrostatic potential, HSE06's valence-band top lies 0.75 eV below r²SCAN's, and its conduction-band bottom 0.27 eV above r²SCAN's, whose gap is 4.29 eV with the supercell's settings. Unless it is said below, a deep level stays put while those edges move, so its depth changes by that edge's shift.", "With r²SCAN, VASP also relaxed the states that are stable or nearly so in a larger supercell, of 168 atoms whose images lie 14.4 Å apart, and corrected them likewise. That changed their energies by +0.03 eV at +1, 0.00 eV at −1, −0.13 eV at −2 with the hole trapped and −0.19 eV at −3. The results include those changes, while the structures, the relaxation that follows a capture and any other state's energy are the first cell's. Counting from the valence-band top, the first cell alone gave (+1/−2) unsettled at 0.91 eV; (−2/−3) at 1.96 eV. A still larger cell might move the formation energy by up to as much again, either way.", "The level (+1/−2) is where those two charges cross, but the charge 0 may be stable between them, since its hole might trap itself in so polar a crystal, and no distortion that would trap it was calculated. The charge of +1 may not be stable at all, since the state at a charge of 0 may lie lower. At the level (−2/−3) the hole is localised on a single O (one with 2 Sr and 2 Y neighbours). Its energy is taken from the orbital that it empties, in the distorted cell with that orbital filled, since r²SCAN would spread it out, and moves with the valence-band top from r²SCAN to HSE06.", "At a charge of −3, its 6 nearest O (at first 2.25 to 2.33 Å away) move about 0.25 Å outwards. At a charge of +1, one O atom nearby moves 2.1 Å, into the empty site, and then has 2 O at 1.50 Å. At a charge of −2 the defect has the localised hole. 78% of its orbital is on one O. The O's 2 bonds to Y, of 2.23 Å, lengthen by 0.14 Å, and its 2 bonds to Sr, of 2.51 Å, lengthen by 0.07 Å.", "At a charge of −1 it or the atoms near it can rearrange, but the best such structure that was found misses being stable by 0.30 eV where it comes nearest: one O atom nearby moves 1.0 Å towards the site, and then has 1 O at 1.54 Å.", "At a charge of −2 the defect can capture an electron from the conduction-band bottom, which frees 3.41 eV. The atoms then move, by 2.7 amu^½ Å in mass-weighted distance, and give 1.10 eV to phonons, so the emission peaks at 2.31 eV. Of that relaxation, 0.34 eV is the correction for the cell's size, mostly for the ions' polarisation beyond it. The motion and its forces are only those within the cell. By the forces that set off that motion, the phonons' mean energy is 47 meV, and so the Huang–Rhys factor is 23. That makes the band 0.53 eV wide at half its height in the cold, and 0.63 eV at 300 K. The two states' parabolas cross 1.2 eV up, which is the classical barrier to capture without light. Any error in HSE06's gap passes into these energies. Stiff modes rule the phonons' mean energy, so the Huang–Rhys factor is a lower bound. In our tests in GaN, this method's emission peaks were 0.15 to 0.9 eV too low.", "At a charge of −1 at least one starting structure didn't settle, or rearranged the whole cell, and is left out. At a charge of −1 or above, the vacancy's holes can bond the anions around it in many ways. So further starting structures brought those anions together, or moved one towards the empty site. The most promising new structures, if any, were also relaxed in r²SCAN, and count where it finds them clearly lower. A still lower one isn't ruled out.", "The levels on the other site are only for information, and are from r²SCAN's energies in the first supercell, counted from HSE06's valence-band top. On Y2 it costs 0.98 eV more in mid-gap, and has (+3/+1) unsettled at 0.31 eV; (+1/−2) unsettled at 1.23 eV; (−2/−3) at 1.99 eV, though that isn't settled. On Y2 the levels aren't settled, since at a charge of +1 a run didn't finish or didn't settle. So a lower state on another site may have been missed.", "These further numbers aren't settled. A state at a charge of 0 isn't counted, since this method can't put a further, loosely held hole on the same footing as the trapped first one. If it is counted, then by r²SCAN's own states, at +1, 0, −1, −2 and −3, without the trapped one, the metastable (0/−1) lies 0.92 eV above the valence-band top, and (+1/−1) lies 1.01 eV above the valence-band top.", "With the Fermi level at the conduction-band bottom, Sr on Y's site and a distant vacancy of Sr together cost 1.0 eV less, so there this vacancy may turn into such a pair. By this method a hole also traps itself in the perfect crystal, by 0.48 eV, so no more than the rest of its depth binds it to the defect.", "O₂ is taken as no richer than at 1000 K and 1 bar, and all else is at 0 K. With the Fermi level less than 2.41 eV below the conduction-band bottom its energy is below zero, so it would form until it had pushed the Fermi level back."]}, "run_times": {"this_property": ["Our DFT code, r²SCAN single point (28 atoms, 24 k-points): 5 s on 16 vCPUs (AMD EPYC).", "Our DFT code, HSE06 single point with band energies (28 atoms, 12 k-points, bands at 5 k-points): 2.6 min on 16 vCPUs (AMD EPYC).", "Our DFT code, r²SCAN single point with band energies (28 atoms, 48 k-points, bands at 4 k-points): 25 s on 4 vCPUs (Intel Xeon 6975P-C).", "Our DFT code, r²SCAN DFPT Γ-point phonons, permittivity and Born charges with their ground state (28 atoms, 24 k-points, further k-points of its own for the field's response): 80 s on 16 vCPUs (AMD EPYC).", "pydefect, finite-size charge corrections, 114 runs: 2 to 8 s each on 4 vCPUs, summing to 4.6 min.", "Its runs, timed or not, include those on the perfect crystal, and any on an element, but not those behind its hull of competing phases."]}}